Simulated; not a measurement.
{"formula": "Ni2PdCu", "space_group": "P4/mmm", "property": "relaxed structure and formation energy", "method": {"name": "r²SCAN", "program": "dft", "known_error": "On magnetic metals in our tests, it missed measured formation enthalpies by 0.08 eV per atom and volumes by 2% on average. Its competing phases and elements may have used any of our builds. Put on one zero, their energies agreed within 0.13 meV per atom in nine of ten, but about one magnetic run in fifty ended in another state."}, "notes": ["A learned potential took the relaxation's first steps, and DFT finished it. No distortion of lower symmetry was looked for, except any that an order of spins or orbitals brings, so the crystal may be unstable against one.", "The hull is built from a list of measured and predicted phases of these elements, in the same method. Most of those were relaxed by a learned potential and then loosely by DFT, which in a few left the potential's cell as it was.", "In our tests the cohesive energies of 22 transition metals missed by 0.4 eV per atom on average, and a compound carries its elements' errors in proportion.", "The states at the Fermi level are averaged over about 0.1 eV.", "The formation energy is relative to ferromagnetic fcc Ni, fcc Pd (ferromagnetic in r²SCAN, unlike the real metal; the moments lower that metal by about 10 meV per Pd atom) and fcc Cu.", "Our list of phases has no other structure of this formula, so none was compared.", "r²SCAN can give a metal moments that are too large, or that the real one lacks, and can choose the wrong order."], "values": {"formation_energy_eV_per_atom": 0.034, "energy_above_hull_meV_per_atom": 96, "cohesive_energy_eV_per_atom": 4.29, "band_gap_eV": 0.0, "states_at_fermi_level_per_eV_per_atom": 0.74, "unenhanced_sommerfeld_coefficient_mJ_per_K2_per_mol_of_atoms": 1.75, "density_g_per_cm3": 9.99, "volume_Å3_per_atom": 11.94, "magnetic_order": "ferromagnetic", "kind_of_order_is_decided_in_this_method": true, "net_moment_μB_per_formula_unit": 1.58, "dimensions_of_bonding": 3, "is_polar": false, "nearest_neighbours_Å": {"Ni–Ni": 2.55, "Pd–Cu": 2.55}, "neighbours": {"Ni": "4 Ni at 2.55 Å, 4 Pd at 2.57 Å and 4 Cu at 2.57 Å [cuboctahedron]", "Pd": "4 Cu at 2.55 Å and 8 Ni at 2.57 Å [cuboctahedron]", "Cu": "4 Pd at 2.55 Å and 8 Ni at 2.57 Å [cuboctahedron]"}, "shortest_distances_of_other_pairs_Å": {"Pd–Pd": 3.61, "Cu–Cu": 3.61}, "lowest_mixture_of_other_formulas": [{"formula": "PdCu", "space_group": "Pm-3m", "share_of_atoms": 0.5, "formation_energy_eV_per_atom": -0.124, "structure_is_from": "the Materials Project"}, {"formula": "Ni", "share_of_atoms": 0.5}], "energy_above_that_mixture_meV_per_atom": 96}, "structure": {"cell": {"a": 3.608, "c": 3.668}, "sites": [["Ni", "2e", 0, 0.5, 0.5], ["Pd", "1a", 0, 0, 0], ["Cu", "1c", 0.5, 0.5, 0]], "relaxed_in": "r²SCAN", "before_relaxation": {"source": "a calculated one from the Alexandria database", "space_group": "P4/mmm", "cell": {"a": 3.656, "c": 3.699}, "sites": [["Ni", "2e", 0, 0.5, 0.5], ["Pd", "1a", 0, 0, 0], ["Cu", "1c", 0.5, 0.5, 0]]}}, "run_times": {"relaxation_and_ground_state": ["The learned potential PET-OMat, first guess at the structure, which DFT may not use (4 atoms): 9 s on 4 vCPUs (AMD EPYC).", "r²SCAN single point, 14 runs: from 5 s (4 atoms, 896 k-points, light settings) to 84 s (16 atoms, 256 k-points, spin-polarised, light settings) on 4 vCPUs, summing to 8.5 min.", "r²SCAN single point, 2 runs (spin-polarised): 17 s (8 atoms, 882 k-points) and 48 s (16 atoms, 1,176 k-points) on 16 vCPUs (AMD EPYC).", "r²SCAN relaxation (4 atoms, 700 k-points, spin-polarised, 5 steps): 27 s on 4 vCPUs (Intel Xeon).", "r²SCAN relaxation, 4 runs (spin-polarised): from 14 s (4 atoms, 4,212 k-points, 4 steps) to 18 s (8 atoms, 882 k-points, 4 steps) on 16 vCPUs, summing to 65 s.", "r²SCAN single point (4 atoms, 896 k-points, spin-polarised, light settings): 3.1 min on 4 vCPUs (Intel Xeon).", "r²SCAN single point with band energies (4 atoms, 4,704 k-points, bands at 382 k-points, spin-polarised): 13 s on 16 vCPUs (AMD EPYC).", "Together these used 87 vCPU-minutes."]}}